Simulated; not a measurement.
{"formula": "ZrRu3B2", "space_group": "P6/mmm", "property": "magnetic ground state among collinear orders", "method": {"name": "r²SCAN", "program": "dft", "known_error": "On metals with no moment on V to Ni or in an f shell in our tests, it told rightly whether a magnet has a net moment or is an antiferromagnet in 4 of 7, gave moments to 7 of 18 that have no magnetic order, and made weak magnets' moments several times too large. Its competing phases and elements may have used any of our builds. Put on one zero, their energies agreed within 0.13 meV per atom in nine of ten, but about one magnetic run in fifty ended in another state."}, "notes": ["The moments are spins alone, and a site's is that within a sphere whose radius is about 0.4 of its atom's shortest bond."], "caution": "Some of these results are doubtful; see the notes after them.", "structure": {"cell": {"a": 5.415, "c": 2.969}, "sites": [["Zr", "1a", 0, 0, 0], ["Ru", "3g", 0.5, 0, 0.5], ["B", "2c", "1/3", "2/3", 0]], "relaxed_in": "r²SCAN", "starting_structure": "a calculated one from the Alexandria database"}, "values": {"magnetic_order": "antiferromagnetic", "kind_of_order_is_decided_in_this_method": false, "net_moment_μB_per_formula_unit": 0.0, "site_moments_μB": {"Zr": [0.15, -0.15]}, "list_of_orders": [{"order": "the ground state's order (spins opposed in 2/3 of the Zr–Zr pairs at 5.42 Å)", "energy_meV_per_magnetic_atom": -0.3}, {"order": "parallel spins", "energy_meV_per_magnetic_atom": 0}, {"order": "no moments", "energy_meV_per_magnetic_atom": 16.5}]}, "ground_state": {"method": "r²SCAN", "program": "dft", "energy_above_hull_meV_per_atom": 51}, "notes_on_the_results": {"notes": ["By their coarse meshes of k-points, the list's energies can be several meV off.", "The magnetic order is undecided, since the lowest states are too close to rank with confidence. The values are for one of them. Spins are parallel out to 2.97 Å, and opposed in 2/3 of the Zr–Zr pairs at 5.42 Å and in none at 5.94 Å. The spins form alternating (100) layers, 4.7 Å apart. DFT often gives a metal weak moments that the real one lacks, so this one's may not be real.", "This is the lowest state found from five collinear starts. The list's distances and energies, per Zr, are from rougher runs with fewer k-points, on the structure relaxed from parallel spins. With the two compared states relaxed and with the full k-points, this state lies 0.5 meV per Zr below parallel spins."]}}